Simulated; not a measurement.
{"formula": "CuNbO3", "space_group": "C2/m", "property": "point defect", "of": {"defect": "W on Nb's site", "site": ["Nb", "4i", 0.2519, 0, 0.7297]}, "method": {"name": "HSE06 supercell at one k-point, with the atoms held where r²SCAN left them after a search in PBEsol, and corrected for its size", "program": "VASP 6.6.1, with our DFT code for the band gap and the permittivities, and pydefect 0.10.1 for the correction", "known_error": "Twenty donors' levels were 0.13 eV from measured ones on average, but the eight deeper than 0.1 eV were 0.3 off and the worst 1.2."}, "notes": ["Charges from +1 to −1 were calculated, in a supercell of 80 atoms whose images lie 10.9 Å apart. There, at one mean-value k-point, away from Γ, VASP relaxed nine defect structures with PBEsol, and then, with r²SCAN, the best at each charge that the defect held. A relaxation stops, often at its first step in the second functional, once it is predicted to gain under 4 meV more in the first or 8 meV in the second, and that gain is counted. One that runs out of steps may have up to 50 meV left. The size correction (after Kumagai and Oba) uses a static permittivity of 10 to 26 by axis. Of two sites it is on the one that is lowest at a charge of +1, by 0.08 eV in PBEsol. Its other charges were started only there, and on another site its levels may differ.", "Only the nearest neighbours are listed, so longer bonds may be left out.", "The remaining notes are on the crystal's structure and ground state.", "r²SCAN binds monovalent Cu in oxides too weakly against divalent Cu and the metal, by about 0.1 eV for each Cu atom in our test against measurement. So it makes Cu₂O unstable against CuO and Cu, though the real one is stable.", "r²SCAN puts Cu's and Ag's filled d levels too high, so such a compound's gap is typically 0.8 to 1.5 eV too narrow, and can close."], "caution": "Some of these results are doubtful; see the notes after them.", "values": {"host_band_gap_eV": 2.21, "stable_charges": [1, 0], "further_charges_may_be_stable": true, "transition_levels": [{"charges": "+1/0", "above_valence_band_eV": 1.43, "below_conduction_band_eV": 0.77}]}, "structure": {"cell": {"a": 9.545, "b": 8.549, "c": 6.746, "beta": 90.47}, "sites": [["Cu", "4g", 0, 0.1536, 0], ["Cu", "4i", 0.2184, 0, 0.2057], ["Nb", "4h", 0, 0.2015, 0.5], ["Nb", "4i", 0.2519, 0, 0.7297], ["O", "4i", 0.1287, 0, 0.4435], ["O", "4i", 0.3161, 0, 0.9803], ["O", "8j", 0.0956, 0.1636, 0.761], ["O", "8j", 0.131, 0.3381, 0.3913]], "relaxed_in": "r²SCAN", "starting_structure": "a measured one from the Crystallography Open Database"}, "ground_state": {"method": "r²SCAN", "program": "our DFT code", "energy_above_hull_meV_per_atom": 32, "magnetic_order": "none"}, "notes_on_the_results": {"notes": ["VASP then ran HSE06 on four of the defect's structures and on the perfect cell, with the atoms held. Those are the states that were stable in r²SCAN or might become so, and the hybrid hasn't tested any other charge. The valence-band top is the perfect cell's highest level, moved by r²SCAN's step from its k-point to the true top, and the gap of 2.2 eV is HSE06's by our DFT code.", "As the Fermi level rises through the gap, the defect's charge goes from +1 to 0. (+1/0) lies 1.43 eV above the valence-band top and 0.77 eV below the conduction-band bottom. No negative state was found to be stable in the gap (though the crossing (0/−1) lies only 0.01 eV inside the conduction band).", "Counting from the valence-band top, the study from r²SCAN's energies, in the same gap, has (+1/0) at 1.60 eV.", "At a charge of +1, it has 6 O at 1.77 to 2.10 Å, where Nb had 6 O at 1.79 to 2.25 Å. At a charge of 0, with one unpaired electron and 50% of the atoms' spin on one W, it has 6 O at 1.77 to 2.12 Å, where Nb had 6 O at 1.79 to 2.25 Å.", "At a charge of +1, HSE06 leaves a force of 0.7 eV/Å, net of any in the perfect cell, on an atom, so that state might gain up to some tenths of an eV by relaxing.", "Where W has a partly filled d or f shell, its levels are less sure, since its structures and spins are r²SCAN's, and a hybrid too can misplace such a shell. At a charge of −1 the extra electrons spread widely from each of the search's usual starting structures that settled in PBEsol, whose conduction band lies too low. A DX centre isn't ruled out."]}, "run_times": {"this_property": ["Our DFT code, r²SCAN single point (20 atoms, 36 k-points): 9 s on 4 vCPUs (AMD EPYC).", "Our DFT code, HSE06 single point with band energies (20 atoms, 75 k-points, bands at 5 k-points): 4.6 min on 16 vCPUs (AMD EPYC).", "Our DFT code, r²SCAN single point with band energies (20 atoms, 72 k-points, bands at 4 k-points): 12 s on 4 vCPUs (AMD EPYC).", "Our DFT code, r²SCAN DFPT Γ-point phonons, permittivity and Born charges with their ground state (20 atoms, 96 k-points, further k-points of its own for the field's response): 1.8 min on 16 vCPUs (AMD EPYC).", "pydefect, finite-size charge corrections, 16 runs: 2 to 4 s each on 4 vCPUs (AMD EPYC), summing to 47 s.", "Its runs, timed or not, include those on the perfect crystal, and the semilocal search for the defect's structures."]}}